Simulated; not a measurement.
{"formula": "Ag4HgCl7", "space_group": "P-1", "property": "Bader charges", "method": {"name": "r²SCAN+rVV10, with Bader's analysis of the density", "program": "our DFT code", "known_error": "In our tests on over 100 crystals, our DFT code's and VASP's mean charges of an element differed by 0.01 e in the median, and by about 0.3 e at most, in perchlorates, where our DFT code's match a calculation with all the electrons."}, "notes": ["Sites are numbered by element in the order of the structure's list, and are given only where an element's atoms differ by 0.05 e or more.", "A Bader charge is not an oxidation state: in a salt it's usually smaller, and in an alloy it also counts how the atoms share the space.", "Our own script averages the atoms' charges, and gives any maximum of the density on a bond between two like atoms of a non-metal or metalloid to those atoms.", "Electrons between the atoms, as in an electride, count as an atom's unless the density has a maximum there.", "The values leave out spin–orbit coupling.", "The remaining notes are on the crystal's structure and ground state.", "By the formula's charges, there are holes on its Ag, its Hg or its anions, which r²SCAN+rVV10 may spread too far. So the real crystal may have moments or a gap, as most other salts with such holes do in our calculations."], "structure": {"cell": {"a": 3.79, "b": 6.516, "c": 11.859, "alpha": 77.38, "beta": 88.82, "gamma": 73.8}, "sites": [["Ag", "2i", 0.1465, 0.205, 0.5827], ["Ag", "2i", 0.4018, 0.6198, 0.7342], ["Hg", "1a", 0, 0, 0], ["Cl", "1h", 0.5, 0.5, 0.5], ["Cl", "2i", 0.0304, 0.3374, 0.783], ["Cl", "2i", 0.2092, 0.0936, 0.3604], ["Cl", "2i", 0.5039, 0.7651, 0.9294]], "relaxed_in": "r²SCAN+rVV10", "starting_structure": "a calculated one from the Alexandria database"}, "values": {"mean_charges_e": {"Ag": 0.69, "Hg": 0.91, "Cl": -0.52}, "charges_of_unlike_sites_e": {"Cl1": -0.56, "Cl2": -0.55, "Cl3": -0.54, "Cl4": -0.46}, "mean_basin_volumes_Å3": {"Ag": 18.3, "Hg": 21.8, "Cl": 25.6}}, "ground_state": {"method": "r²SCAN+rVV10", "program": "our DFT code", "energy_above_hull_meV_per_atom": 9, "magnetic_order": "none"}, "notes_on_the_results": {"notes": ["The remaining notes are on the crystal's structure and ground state.", "The ground state's Fermi level lies about 0.3 eV below a gap of about 1.9 eV, with 1 hole between them for every 12 atoms."]}, "run_times": {"this_property": ["Our DFT code, r²SCAN+rVV10 single point with Bader charges (12 atoms, 352 k-points): 39 s on 16 vCPUs (Intel Xeon)."]}}